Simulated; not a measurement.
{"formula": "AcO(NO3)", "space_group": "Pmmn", "property": "electric field gradients and quadrupole couplings", "method": {"name": "r²SCAN", "program": "dft", "known_error": "In our tests on 74 crystals, 83 quadrupole couplings of various elements lay typically 10% from the measured ones, and within 25% four times in five, though small ones can be far off."}, "notes": ["The gradients are for atoms at rest. Vzz is the tensor's principal value of largest size. A coupling is the size of eQVzz/h, for the isotope's tabulated quadrupole moment Q (Stone, IAEA, INDC(NDS)-0833, 2021). A site's number counts its element's sites in the structure's order.", "We haven't compared a gradient at Ac with measurement, so the known error doesn't cover it.", "The values leave out spin–orbit coupling.", "The remaining notes are on the crystal's structure and ground state.", "The gap in r²SCAN is typically 20 to 30% too narrow, by our tests."], "caution": "Some of these results are doubtful; see the notes after them.", "values": {"sites": {"Ac": {"Vzz_1e21_V_per_m2": 25.3, "asymmetry": 0.44}, "N": {"Vzz_1e21_V_per_m2": -0.57, "asymmetry": 0.39, "Vzz_axis": "along a", "isotope": "14N", "quadrupole_coupling_size_MHz": 0.283, "highest_NQR_line_MHz": 0.24}, "O1": {"Vzz_1e21_V_per_m2": -21.2, "asymmetry": 0.94, "isotope": "17O", "quadrupole_coupling_size_MHz": 13.1, "highest_NQR_line_MHz": 3.5}, "O2": {"Vzz_1e21_V_per_m2": 0.8, "asymmetry": 0.29, "isotope": "17O", "quadrupole_coupling_size_MHz": 0.498, "highest_NQR_line_MHz": 0.147}, "O3": {"Vzz_1e21_V_per_m2": 22.3, "asymmetry": 0.88, "isotope": "17O", "quadrupole_coupling_size_MHz": 13.8, "highest_NQR_line_MHz": 3.72}}}, "structure": {"origin_choice": 2, "cell": {"a": 4.211, "b": 4.837, "c": 8.225}, "sites": [["Ac", "2a", 0.25, 0.25, 0.136], ["N", "2a", 0.25, 0.25, 0.6274], ["O", "2a", 0.25, 0.25, 0.4783], ["O", "2b", 0.25, 0.75, 0.0267], ["O", "4e", 0.25, 0.0269, 0.706]], "relaxed_in": "r²SCAN", "starting_structure": "a calculated one, made by putting other elements into a structure from the Materials Project or the Crystallography Open Database and relaxing it with the learned potential PET-OMat"}, "ground_state": {"method": "r²SCAN", "program": "dft", "energy_above_hull_meV_per_atom": 0, "magnetic_order": "none"}, "notes_on_the_results": {"notes": ["By Löwdin's projections, N's p orbital along the axis of Vzz holds 1.15 electrons, and the two across it 0.98 each on average. These counts move charge from anions to cations, so they compare only between sites with like neighbours, and to about 0.03 electron. In our tests an imbalance of under 0.2 electron followed the gradient poorly.", "Where the asymmetry is near 1, Vzz's sign and axis say little."]}, "run_times": {"this_property": ["r²SCAN single point with electric field gradients (12 atoms, 252 k-points): 25 s on 4 vCPUs (Intel Xeon).", "r²SCAN single point (12 atoms, 252 k-points): 33 s on 4 vCPUs (Intel Xeon).", "Together these used 3.9 vCPU-minutes."]}}